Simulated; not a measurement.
{"formula": "PbPd2Pa2S6", "space_group": "P-1", "property": "Bader charges", "method": {"name": "r²SCAN, with Bader's analysis of the density", "program": "our DFT code", "known_error": "In our tests on over 100 crystals, our DFT code's and VASP's mean charges of an element differed by 0.01 e in the median, and by about 0.3 e at most, in perchlorates, where our DFT code's match a calculation with all the electrons."}, "notes": ["A Bader charge is not an oxidation state: in a salt it's usually smaller, and in an alloy it also counts how the atoms share the space.", "Our own script averages the atoms' charges, and gives any maximum of the density on a bond between two like atoms of a non-metal or metalloid to those atoms.", "The values leave out spin–orbit coupling.", "The remaining notes are on the crystal's structure and ground state.", "Few compounds of Pa have been made, so a missing competing phase is likelier than usual.", "With spin–orbit coupling a gap in r²SCAN is usually too narrow, so it needn't be nearer the real one than the gap without."], "caution": "The crystal's structure or ground state is in some doubt; see the notes after the results.", "values": {"mean_charges_e": {"Pb": 1.03, "Pd": 0.09, "Pa": 2.24, "S": -0.95}, "mean_basin_volumes_Å3": {"Pb": 24.1, "Pd": 20.2, "Pa": 18.9, "S": 27.2}}, "structure": {"cell": {"a": 6.986, "b": 7.012, "c": 7.353, "alpha": 62.64, "beta": 61.34, "gamma": 61.82}, "sites": [["Pb", "1a", 0, 0, 0], ["Pd", "2i", 0.4425, 0.7947, 0.6406], ["Pa", "2i", 0.3314, 0.3345, 0.0011], ["S", "2i", 0.0906, 0.7027, 0.7614], ["S", "2i", 0.2771, 0.5639, 0.2384], ["S", "2i", 0.4605, 0.0715, 0.7596]], "relaxed_in": "r²SCAN", "starting_structure": "a calculated one from the Alexandria database"}, "ground_state": {"method": "r²SCAN", "program": "our DFT code", "energy_above_hull_meV_per_atom": 33, "magnetic_order": "none"}, "notes_on_the_results": {"notes": ["The remaining notes are on the crystal's structure and ground state.", "Spin–orbit coupling narrows the gap in r²SCAN little, if at all. In our tests on such compounds of Pb, Bi or Po, that gap was typically 20 to 30% narrower than HSE06's, which may itself be too wide."]}, "run_times": {"this_property": ["Our DFT code, r²SCAN single point with Bader charges (11 atoms, 168 k-points): 29 s on 16 vCPUs (Intel Xeon)."]}}